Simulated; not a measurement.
{"formula": "FePO4", "space_group": "P2_1/c", "property": "effective masses", "method": {"name": "r²SCAN+U without spin–orbit coupling or phonons, as the bare bands' conductivity masses, averaged over each edge's carriers at 300 K", "program": "The DFT code and BoltzTraP2 26.3.1"}, "notes": ["A carrier's mass is the harmonic mean over directions.", "The distance to the next band is the least at one k-point, among the states within 0.1 eV of the edge.", "The moments are held in their order, which a real crystal may have lost at 300 K. Another order, even of nearly the same energy, can halve or double a heavy mass.", "Values are capped at 50 mₑ. A heavier mass is only rough, and the interpolation's noise can make it far too light.", "These masses can depend strongly on the U, and with the same U two codes differed by a quarter in one of our tests. Real carriers in such a crystal may hop as small polarons, which are left out.", "The remaining notes are on the crystal's structure and ground state.", "A crystal with this formula and space group has been made, but this one began from another, predicted structure, and needn't have the same arrangement of atoms.", "In our tests on oxides, the gap in r²SCAN with a U missed measured ones by 0.5 eV on average, and was about as often too wide as too narrow.", "r²SCAN+U can choose the wrong magnetic order, or give one to a crystal that really has none."], "caution": "Some of these results are doubtful; see the notes after them.", "structure": {"cell": {"a": 5.253, "b": 10.071, "c": 9.488, "beta": 119.64}, "sites": [["Fe", "4e", 0.187, 0.178, 0.4546], ["P", "4e", 0.1416, 0.6194, 0.8352], ["O", "4e", 0.0807, 0.6554, 0.9731], ["O", "4e", 0.1046, 0.1692, 0.8279], ["O", "4e", 0.1646, 0.032, 0.3266], ["O", "4e", 0.4309, 0.685, 0.8695]], "relaxed_in": "r²SCAN+U (U = 2.5 eV on Fe)", "starting_structure": "a calculated one from the Alexandria database"}, "values": {"electron_mass_mₑ": "over 50", "electron_masses_by_direction_mₑ": {"at 12° from the normal to the bc plane": "over 50", "along b": "over 50", "at 12° from c": "over 50"}, "electron_density_of_states_mass_mₑ": 27, "effective_density_of_conduction_states_at_300_K_per_cm3": 3.5e+21, "distance_to_the_next_conduction_band_of_its_spin_eV": 0.0, "hole_mass_mₑ": 13, "hole_masses_by_direction_mₑ": {"at 3° from the normal to the bc plane": 8.8, "along b": 13, "at 3° from c": 32}, "hole_density_of_states_mass_mₑ": 12, "effective_density_of_valence_states_at_300_K_per_cm3": 1e+21, "distance_to_the_next_valence_band_of_its_spin_eV": 0.0}, "ground_state": {"method": "r²SCAN+U", "program": "dft", "energy_above_hull_meV_per_atom": 35, "magnetic_order": "antiferromagnetic"}, "notes_on_the_results": {"notes": ["Electrons: 120 mₑ at 12° from the normal to the bc plane, 170 along b and 540 at 12° from c, with a harmonic mean of 190. Their density-of-states mass, with all bands and valleys, is 26.9 mₑ. At the edge's own wavevector, the next band of its spin lies 0.03 eV higher. Among the states within 0.1 eV of the edge, that vertical distance falls to zero.", "The magnetic cell is twice as large as the crystal's primitive cell. That folds the bands, so the next band can be the same one, brought from another wavevector.", "The remaining notes are on the crystal's structure and ground state.", "The crystal lies 35 meV per atom above another structure of this formula, one from the Materials Project in space group P-1.", "Another structure of this formula, a measured one (COD 1518115) in space group P3_121, lies 19 meV per atom below the crystal."], "on_the_method": {"known_error": "We have no test on magnets or on bands as narrow as its electrons' and holes', whose masses depend strongly on the functional and the U, and whose real carriers often hop as small polarons."}}, "run_times": {"this_property": ["r²SCAN+U single point with band energies, 8 runs (48 atoms, 48 k-points, spin-polarised): from 33 s (bands at 2 k-points) to 5.0 min (bands at 160 k-points) on 16 vCPUs, summing to 23 min.", "BoltzTraP2, band interpolation and Boltzmann transport (48 atoms, 54 bands, 181 irreducible k-points): 7 s on 4 vCPUs (AMD EPYC).", "Together these used 6.1 vCPU-hours."]}}